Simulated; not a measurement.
{"formula": "GdYO2S", "space_group": "P3m1", "property": "refractive index and optical absorption", "method": {"name": "r²SCAN by independent particles, moved to HSE06's gap, without excitons, local fields, phonons or spin–orbit coupling", "program": "dft", "known_error": "We have no test on magnets, and in our tests on 54 other crystals with direct gaps over 1.2 eV, it missed the refractive index measured below the gap by 3% on average."}, "notes": ["In a magnet one shift for all transitions is crude, and those within an ion's own shell, which colour many such crystals, are missing. r²SCAN misplaces the f levels of Gd, so the transitions from or to them are unreliable.", "The remaining notes are on the crystal's structure and ground state.", "The gap in r²SCAN is typically 20 to 30% too narrow, by our tests.", "r²SCAN can choose the wrong magnetic order, or give one to a crystal that really has none."], "structure": {"cell": {"a": 3.824, "c": 6.634}, "sites": [["Gd", "1a", 0, 0, 0], ["Y", "1b", "1/3", "2/3", 0.4353], ["O", "1a", 0, 0, 0.3495], ["O", "1b", "1/3", "2/3", 0.0916], ["S", "1c", "2/3", "1/3", 0.7151]], "relaxed_in": "r²SCAN", "starting_structure": "a calculated one from the Open Quantum Materials Database"}, "values": {"refractive_index_at_long_wavelengths": 2.17, "electronic_permittivity": 4.7, "refractive_index_at_589_nm": 2.23, "refractive_index_at_589_nm_by_polarisation": {"across c": 2.22, "along c": 2.23}, "birefringence_at_long_wavelengths": 0.004, "birefringence_at_589_nm": 0.004, "abbe_number": 29, "onset_of_direct_absorption_at_1_per_μm_eV": 4.62, "onset_above_band_gap_eV": 0.5, "onset_of_direct_absorption_at_10_per_μm_eV": 5.15, "direct_absorption_at_589_nm_per_μm": 0, "efficiency_of_an_ideal_solar_cell_0.5_μm_thick_by_direct_absorption_percent": 0.0}, "ground_state": {"method": "r²SCAN", "program": "dft", "energy_above_hull_meV_per_atom": 2, "magnetic_order": "antiferromagnetic"}, "notes_on_the_results": {"notes": ["Every transition is moved up by 0.80 eV, which makes the least direct gap 4.30 eV, as in HSE06. The band gap in HSE06 is 4.12 eV, and without phonons nothing is absorbed between the two.", "The transition across r²SCAN's least direct gap is forbidden or nearly so: its Kane energy 2|p|²/m is under 0.01 eV. The first transition at that point whose mean Kane energy is 1 eV or more lies 1.75 eV higher.", "Direct absorption that is under 1 per μm, but can still matter in a thick piece, begins at the least direct gap of 4.30 eV.", "Some polarisation reaches 1 per μm at 4.57 eV, and at 4.69 eV all of them do, a spread of 0.11 eV. By axis, it is first reached at 4.68 eV across c and 4.57 eV along c.", "Up to 11 eV, the mean ε₂, smoothed by 0.1 eV, has a peak of 9.9 at 8.5 eV.", "The onsets share the error of HSE06's gap. In our tests on crystals other than halides to which it gave 4 to 6 eV, HSE06 missed 14 measured band gaps by 0.4 eV on average, nearly always too narrow, and 28 edges of absorption by as much, either way."]}, "run_times": {"this_property": ["HSE06 single point with band energies (20 atoms, 18 k-points, bands at 6 k-points, spin-polarised): 72 s on 16 vCPUs (AMD EPYC).", "r²SCAN single point with independent-particle optics (20 atoms, 144 k-points, 230 bands, k·p interpolation between the k-points, spin-polarised): 4.7 min on 16 vCPUs (Intel Xeon).", "r²SCAN single point with independent-particle optics (20 atoms, 144 k-points, 1 k-point for the optics, 106 empty bands, spin-polarised): 44 s on 16 vCPUs (AMD EPYC).", "Together these used 1.8 vCPU-hours."]}}